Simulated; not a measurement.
{"formula": "Sr2LaTaO6", "space_group": "P2_1/c", "property": "dielectric response", "method": {"name": "r²SCAN perturbation theory, at 0 K", "program": "dft", "known_error": "In our tests against measurements, in r²SCAN, electronic permittivities under 5, in transition metals' compounds, were typically 10% off (4 crystals), and static ones from 20 to 40 were 16% off (20, mostly measured at room temperature)."}, "notes": ["The indices and the reflectance, at normal incidence, hold well below the gap and above the vibrations, and the polarisability is by Clausius and Mossotti's relation. A single permittivity is a mean over directions, and the single index and the reflectance follow from the mean electronic permittivity. The principal indices are listed lowest first, and the birefringence is their spread.", "Tensors have x along a and y in the plane of a and b, and a Born tensor is that of the atom at its site's listed position, with a row for each direction of the field. An element's sites are numbered in the structure's order.", "The listed frequencies are harmonic, at Γ and transverse, with each degenerate set given once. Stability away from Γ wasn't calculated.", "The values leave out spin–orbit coupling.", "The remaining notes are on the crystal's structure and ground state.", "In a wide-gap oxide of Ti, V, Nb, Ta, Mo or W, the gap in r²SCAN is typically 0 to 15% below the measured edge of absorption, by our tests."], "structure": {"cell": {"a": 5.889, "b": 6.069, "c": 10.254, "beta": 124.73}, "sites": [["Sr", "4e", 0.2606, 0.0467, 0.7475], ["La", "2a", 0, 0, 0], ["Ta", "2d", 0.5, 0, 0.5], ["O", "4e", 0.1748, 0.0415, 0.2751], ["O", "4e", 0.2741, 0.6826, 0.048], ["O", "4e", 0.3829, 0.2286, 0.0601]], "relaxed_in": "r²SCAN", "starting_structure": "a calculated one from the Alexandria database"}, "values": {"static_permittivity": 32.2, "electronic_permittivity": 4.11, "ionic_permittivity": 28.1, "refractive_index": 2.03, "principal_refractive_indices": [2.015, 2.029, 2.036], "birefringence": 0.021, "reflectance_below_the_gap": 0.115, "electronic_polarisability_Å3_per_formula_unit": 18.3, "static_permittivity_tensor": [[28.4, 0, 3.2], [0, 28.8, 0], [3.2, 0, 39.4]], "electronic_permittivity_tensor": [[4.12, 0, -0.01], [0, 4.15, 0], [-0.01, 0, 4.06]], "born_charges_e": [{"site": "Sr", "mean": 2.46, "tensor": [[2.52, -0.12, -0.04], [-0.17, 2.48, 0.04], [0, 0.07, 2.38]]}, {"site": "La", "mean": 4.58, "tensor": [[4.52, -0.38, 0.51], [0.15, 4.68, 0.13], [-0.33, 0.26, 4.53]]}, {"site": "Ta", "mean": 6.79, "tensor": [[6.8, -0.33, -0.48], [0.13, 6.82, -0.09], [0.28, -0.22, 6.75]]}, {"site": "O1", "mean": -2.71, "tensor": [[-2.02, -0.03, -0.35], [-0.1, -1.74, 0.16], [-0.34, 0.15, -4.38]]}, {"site": "O2", "mean": -2.72, "tensor": [[-3.33, 1.35, 0.2], [1.33, -3.04, -0.03], [0.2, -0.05, -1.79]]}, {"site": "O3", "mean": -2.71, "tensor": [[-2.83, -1.26, 0.18], [-1.29, -3.44, 0.33], [0.16, 0.37, -1.84]]}], "infrared_active_frequencies_cm-1": [74, 75, 81, 92, 96, 106, 113, 138, 139, 146, 149, 156, 167, 174, 189, 210, 227, 233, 233, 256, 278, 290, 293, 312, 338, 340, 413, 452, 456, 459, 467, 482, 490], "permittivity_that_each_adds": [0.13, 3.71, 0.87, 0.83, 0.17, 2.39, 0.01, 0.85, 2.06, 0.02, 2.72, 3.46, 0.01, 0.96, 0.18, 0.08, 0.59, 0.45, 0.37, 2.62, 0.1, 1.06, 1.8, 0.73, 0.05, 0.15, 0.0, 0.23, 0.18, 0.49, 0.37, 0.45, 0.02], "other_optical_frequencies_cm-1": [102, 111, 111, 124, 137, 148, 164, 185, 195, 205, 251, 283, 358, 386, 403, 406, 411, 439, 516, 530, 532, 657, 756, 766], "highest_polar_longitudinal_frequency_cm-1": 666}, "measured": ["Measured on Sr(La0.5Ta0.5)O3 (alloy, P21/c): static permittivity 27.1 (ceramic, at 8.4 GHz)."], "ground_state": {"method": "r²SCAN", "program": "dft", "energy_above_hull_meV_per_atom": 5, "magnetic_order": "none"}, "notes_on_the_results": {"notes": ["Of the 28.1 that the ions add to the mean permittivity, 3.71 comes from the vibration at 75 cm⁻¹ (kinetic energy 38% La, 27% O, 19% Sr and 17% Ta), 3.46 from that at 156 cm⁻¹ (57% La, 28% O and 10% Sr) and 2.72 from that at 149 cm⁻¹ (63% La, 18% O and 11% Ta). The lowest vibration that adds 0.1 or more is at 74 cm⁻¹ (40% Ta, 23% Sr, 21% O and 15% La), and adds 0.13. The polar vibrations' mean frequency, weighted by what each adds and taken over inverse squares, is 128 cm⁻¹.", "The lowest optical vibration's kinetic energy is 40% Ta, 23% Sr, 21% O and 15% La, and the highest one's 100% O.", "The structure's symmetry forbids piezoelectricity."]}, "run_times": {"this_property": ["r²SCAN DFPT Γ-point phonons, permittivity and Born charges with their ground state (20 atoms, 36 k-points, further k-points of its own for the field's response): 69 s on 16 vCPUs (Intel Xeon)."]}}